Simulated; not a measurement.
{"material": "amorphous Ga₀.₈Ta₀.₂O₁.₇ on InAs", "family": "amorphous insulators on silicon, germanium and other cubic channels", "design": {"channel": "InAs", "host": "Ga", "guest": "Ta", "share": 0.2, "nitrogen": 0}, "what": "one periodic stack of amorphous Ga₀.₈Ta₀.₂O₁.₇ and InAs(001), with two interfaces", "formula": "Ga51In48Ta13As40O121", "method": "A stack is periodic, with two abrupt interfaces on InAs(001), and has no native oxide, interlayer, hydrogen or fixed charge. Both of the channel's faces end in In. The insulator has just enough extra anions to take the electrons of the faces' cut bonds. The insulator was melted and quenched between the faces by the learned potential PET-MAD, with every mass set to 25 u, under restraints that keep the channel whole, its back bonds free of anions, the anions apart and the film unpolarised. Then r²SCAN relaxed it for up to about eight steps at one k-point, with the channel's inner planes held, and lined up the two sides by the potentials at their atoms. The insulator's edges are medians over 6 cells of the glass alone, which PET-MAD quenched and r²SCAN relaxed. They are from PBE0 with 1/ε∞ of exact exchange, in one snapshot of PET-MAD's zero-point and 300 K vibrations. The channel's edges are HSE06's at r²SCAN's lattice, with the valence edge raised as spin–orbit coupling raises r²SCAN's. The code is our DFT code, but for the channel's lattice and spin–orbit shift and the glass's ε∞, which are VASP's.", "check_against_measurements": {"summary": "This method failed its check, against internal photoemission from one group on 12 channels and photoemission from seven groups on silicon. Between channels, a change in the insulator's conduction edge over the channel's valence edge was 0.68 eV off (root mean square), where 0.5 was allowed and predicting no change gives 0.70. A change of insulator was 0.69 eV off for electrons, against 0.64, and 0.87 for holes, against 0.92. Without silica, both were about twice as far off as predicting no change. Against internal photoemission, the conduction edges of insulators other than silica lay 0.5 eV too low on silicon, on average, and 0.5 eV too high on germanium. Barriers for holes were 0.7 eV too high on average, and Al₂O₃'s and HfO₂'s on silicon 0.9 to 2.3 eV too high. Nine of the alloy channels weren't compared, SiGe among them. The channel's gap, which the barrier for electrons subtracts, is unchecked, as are the density, the permittivity and the bonds.", "properties": {}}, "caveats": ["The potential feels no long-range field, and it sets where the ions near the interface end up, and so the interface's dipole. Melting eight pairs again in r²SCAN moved their mean barriers by up to 0.7 eV, and the standard errors leave that out.", "A stack has a gap if r²SCAN gives it over 0.3 eV at its one k-point. The others are averaged in, and the mean is unsound if they are the majority.", "By our own rule, a cell is partly crystallised if its cations' strongest Bragg peak is over half a perfect crystal's. Glassy ones have 0.15 to 0.4 of it, and some lie between.", "The hybrid's gaps of these glasses can miss those of real films by about 2 eV either way. Silica's is 9.9 eV against a measured 8.9 (Afanas'ev and Stesmans, 2000)."], "this_stack": {"electron_barrier_ev": 2.214, "hole_barrier_ev": 3.028, "r2scan_gap_at_one_k_point_ev": 1.229}, "mean_of_all_stacks": {"electron_barrier_ev": 2.05, "hole_barrier_ev": 3.192, "percent_with_a_gap": 100.0}, "partly_crystallised": false, "strongest_bragg_peak_of_the_cations": 0.158, "mean_atom_of_the_channel_faces": {"bonds_to_insulator_anions": 2.5, "bonds_to_insulator_cations": 0.562, "bonds_along_the_face": 0.0, "share_with_under_four_bonds": 0.0}, "largest_force_left_ev_angstrom": 0.09, "quench_ps": 14.7, "structure_from_learned_potential": {"lattice_angstrom": [[12.219, 0.0, 0.0], [0.0, 12.219, 0.0], [0.0, 0.0, 33.964]], "sites_fractional": [["In", 0.9917, 0.9809, 0.4472], ["In", 0.2598, 0.2751, 0.4475], ["In", 0.0175, 0.5159, 0.4351], ["In", 0.2311, 0.7484, 0.4533], ["In", 0.5427, 0.0438, 0.4456], ["In", 0.7581, 0.2673, 0.4739], ["In", 0.4915, 0.4816, 0.4411], ["In", 0.7555, 0.7619, 0.4511], ["As", 0.1275, 0.3687, 0.3964], ["As", 0.3819, 0.1363, 0.405], ["As", 0.1272, 0.8726, 0.4025], ["As", 0.3752, 0.6351, 0.4069], ["As", 0.6461, 0.3649, 0.4102], ["As", 0.8696, 0.1316, 0.4105], ["As", 0.628, 0.8798, 0.4054], ["As", 0.8688, 0.6344, 0.402], ["In", 0.9917, 0.2389, 0.3597], ["In", 0.2555, 0.0035, 0.3606], ["In", 0.9997, 0.752, 0.3578], ["In", 0.2558, 0.5068, 0.3594], ["In", 0.5082, 0.2551, 0.3596], ["In", 0.7594, 0.006, 0.361], ["In", 0.5007, 0.7529, 0.3604], ["In", 0.751, 0.4987, 0.3599], ["As", 0.125, 0.125, 0.3148], ["As", 0.375, 0.375, 0.3148], ["As", 0.125, 0.625, 0.3148], ["As", 0.375, 0.875, 0.3148], ["As", 0.625, 0.125, 0.3148], ["As", 0.875, 0.375, 0.3148], ["As", 0.625, 0.625, 0.3148], ["As", 0.875, 0.875, 0.3148], ["In", 0.0, 0.0, 0.2698], ["In", 0.25, 0.25, 0.2698], ["In", 0.0, 0.5, 0.2698], ["In", 0.25, 0.75, 0.2698], ["In", 0.5, 0.0, 0.2698], ["In", 0.75, 0.25, 0.2698], ["In", 0.5, 0.5, 0.2698], ["In", 0.75, 0.75, 0.2698], ["As", 0.125, 0.375, 0.2248], ["As", 0.375, 0.125, 0.2248], ["As", 0.125, 0.875, 0.2248], ["As", 0.375, 0.625, 0.2248], ["As", 0.625, 0.375, 0.2248], ["As", 0.875, 0.125, 0.2248], ["As", 0.625, 0.875, 0.2248], ["As", 0.875, 0.625, 0.2248], ["In", 0.0, 0.25, 0.1799], ["In", 0.25, 0.0, 0.1799], ["In", 0.0, 0.75, 0.1799], ["In", 0.25, 0.5, 0.1799], ["In", 0.5, 0.25, 0.1799], ["In", 0.75, 0.0, 0.1799], ["In", 0.5, 0.75, 0.1799], ["In", 0.75, 0.5, 0.1799], ["As", 0.125, 0.125, 0.1349], ["As", 0.375, 0.375, 0.1349], ["As", 0.125, 0.625, 0.1349], ["As", 0.375, 0.875, 0.1349], ["As", 0.625, 0.125, 0.1349], ["As", 0.875, 0.375, 0.1349], ["As", 0.625, 0.625, 0.1349], ["As", 0.875, 0.875, 0.1349], ["In", 0.9973, 0.0066, 0.0898], ["In", 0.2401, 0.2607, 0.0897], ["In", 0.9933, 0.5081, 0.089], ["In", 0.2521, 0.745, 0.0884], ["In", 0.4991, 0.003, 0.093], ["In", 0.7495, 0.2479, 0.088], ["In", 0.4993, 0.5038, 0.0883], ["In", 0.75, 0.7485, 0.0905], ["As", 0.1188, 0.3887, 0.0414], ["As", 0.3796, 0.1368, 0.0501], ["As", 0.1187, 0.8728, 0.047], ["As", 0.3739, 0.6229, 0.0391], ["As", 0.6228, 0.3778, 0.042], ["As", 0.8814, 0.1323, 0.0416], ["As", 0.6253, 0.8837, 0.0491], ["As", 0.8816, 0.643, 0.0433], ["In", 0.9734, 0.2891, 0.994], ["In", 0.2599, 0.9968, 0.0125], ["In", 0.0142, 0.7681, 0.9873], ["In", 0.2282, 0.5167, 0.9896], ["In", 0.4674, 0.2772, 0.9987], ["In", 0.7688, 0.9824, 0.0003], ["In", 0.4967, 0.7729, 0.0018], ["In", 0.7689, 0.4986, 0.0023], ["O", 0.128, 0.8722, 0.9414], ["O", 0.0403, 0.4003, 0.6318], ["Ga", 0.6091, 0.4392, 0.9183], ["O", 0.4952, 0.0013, 0.5064], ["O", 0.5067, 0.4432, 0.7847], ["O", 0.7329, 0.8023, 0.8936], ["O", 0.8245, 0.7632, 0.6398], ["Ga", 0.6608, 0.5368, 0.5214], ["O", 0.2549, 0.2742, 0.637], ["Ga", 0.9578, 0.0216, 0.6522], ["O", 0.9616, 0.4632, 0.4887], ["O", 0.8883, 0.2011, 0.9433], ["O", 0.4376, 0.4245, 0.6408], ["O", 0.1916, 0.4361, 0.6957], ["Ta", 0.5891, 0.4386, 0.6507], ["Ga", 0.3973, 0.0016, 0.9301], ["Ta", 0.3071, 0.1061, 0.6262], ["Ta", 0.9037, 0.5281, 0.9201], ["O", 0.6014, 0.0767, 0.5739], ["O", 0.1785, 0.6462, 0.7393], ["O", 0.2359, 0.4945, 0.927], ["Ga", 0.0956, 0.5133, 0.6014], ["O", 0.2631, 0.9306, 0.5472], ["O", 0.7871, 0.1763, 0.7351], ["O", 0.2148, 0.0898, 0.9627], ["O", 0.1012, 0.2275, 0.7095], ["O", 0.1519, 0.5895, 0.46], ["O", 0.0893, 0.2757, 0.9439], ["Ga", 0.245, 0.7372, 0.7041], ["O", 0.0848, 0.8445, 0.5873], ["O", 0.1722, 0.0275, 0.6324], ["O", 0.9009, 0.9811, 0.7754], ["Ga", 0.8049, 0.0165, 0.7364], ["Ga", 0.5926, 0.1292, 0.784], ["O", 0.6534, 0.6262, 0.5665], ["Ga", 0.4928, 0.9416, 0.6705], ["O", 0.5784, 0.6026, 0.6488], ["Ga", 0.0187, 0.2752, 0.6041], ["Ga", 0.7164, 0.7591, 0.548], ["O", 0.6577, 0.1268, 0.483], ["O", 0.58, 0.8187, 0.672], ["O", 0.6529, 0.009, 0.7563], ["O", 0.306, 0.1696, 0.8293], ["Ta", 0.8816, 0.4491, 0.662], ["Ta", 0.9773, 0.2375, 0.9038], ["O", 0.7013, 0.2087, 0.8099], ["O", 0.0578, 0.0869, 0.8974], ["O", 0.7739, 0.9107, 0.6978], ["Ta", 0.6023, 0.1534, 0.6209], ["O", 0.8158, 0.0537, 0.5386], ["O", 0.6967, 0.9965, 0.8456], ["Ga", 0.5621, 0.6895, 0.6033], ["O", 0.9715, 0.5405, 0.6934], ["O", 0.7799, 0.7925, 0.8024], ["Ga", 0.806, 0.2909, 0.7822], ["O", 0.1026, 0.3182, 0.8445], ["O", 0.2949, 0.6989, 0.9085], ["Ga", 0.1144, 0.6353, 0.7946], ["Ga", 0.6696, 0.7128, 0.7814], ["Ga", 0.235, 0.2363, 0.9509], ["O", 0.6194, 0.6468, 0.734], ["O", 0.685, 0.1867, 0.8934], ["O", 0.0411, 0.5792, 0.9072], ["O", 0.1477, 0.7462, 0.5094], ["O", 0.3395, 0.8704, 0.8152], ["O", 0.9276, 0.8973, 0.8486], ["O", 0.632, 0.4077, 0.6], ["Ga", 0.2458, 0.7829, 0.9495], ["O", 0.5611, 0.3067, 0.9425], ["Ta", 0.9562, 0.7731, 0.6082], ["O", 0.1553, 0.3154, 0.4956], ["O", 0.9255, 0.3803, 0.8968], ["O", 0.3868, 0.9746, 0.636], ["O", 0.2916, 0.2697, 0.9029], ["O", 0.5238, 0.5098, 0.5022], ["O", 0.7272, 0.4994, 0.9421], ["O", 0.0063, 0.8769, 0.6521], ["Ga", 0.6527, 0.0288, 0.5263], ["O", 0.4551, 0.6266, 0.8474], ["O", 0.3031, 0.131, 0.6868], ["Ga", 0.3817, 0.4617, 0.5175], ["O", 0.1364, 0.9999, 0.8306], ["Ta", 0.2844, 0.0204, 0.8181], ["O", 0.6916, 0.5696, 0.7976], ["O", 0.2841, 0.1465, 0.4958], ["O", 0.0094, 0.7309, 0.7844], ["O", 0.3061, 0.5837, 0.5245], ["O", 0.4579, 0.1872, 0.6245], ["Ga", 0.3237, 0.3909, 0.6096], ["Ga", 0.8418, 0.1164, 0.5853], ["O", 0.9162, 0.4445, 0.9736], ["Ta", 0.23, 0.288, 0.696], ["O", 0.913, 0.307, 0.5642], ["O", 0.5467, 0.9947, 0.9183], ["O", 0.5391, 0.4368, 0.7106], ["O", 0.0692, 0.4918, 0.7762], ["O", 0.682, 0.8595, 0.9641], ["Ga", 0.3536, 0.4082, 0.9133], ["Ga", 0.8063, 0.7953, 0.942], ["O", 0.3086, 0.9129, 0.4683], ["O", 0.4374, 0.1374, 0.953], ["Ga", 0.523, 0.9344, 0.7674], ["O", 0.3746, 0.3829, 0.4703], ["O", 0.8752, 0.8703, 0.4689], ["O", 0.3603, 0.4079, 0.8555], ["Ta", 0.3398, 0.0037, 0.5089], ["O", 0.0239, 0.9612, 0.5123], ["O", 0.4736, 0.045, 0.8], ["O", 0.5527, 0.2257, 0.744], ["O", 0.4183, 0.7028, 0.5985], ["O", 0.193, 0.6122, 0.8379], ["O", 0.3808, 0.6783, 0.6867], ["Ga", 0.755, 0.4933, 0.839], ["O", 0.1662, 0.6813, 0.9794], ["O", 0.3227, 0.3042, 0.7398], ["O", 0.896, 0.8887, 0.971], ["O", 0.3021, 0.133, 0.5721], ["O", 0.9539, 0.2714, 0.7693], ["Ga", 0.4604, 0.3469, 0.7454], ["O", 0.936, 0.0684, 0.7011], ["O", 0.6204, 0.4442, 0.8627], ["Ga", 0.0959, 0.523, 0.7222], ["Ga", 0.4428, 0.7759, 0.8312], ["Ga", 0.0008, 0.0291, 0.8495], ["O", 0.8918, 0.3053, 0.6794], ["O", 0.5433, 0.7965, 0.7894], ["Ga", 0.6784, 0.2668, 0.7146], ["O", 0.0111, 0.6365, 0.6114], ["O", 0.47, 0.5076, 0.9199], ["O", 0.7269, 0.3797, 0.748], ["Ga", 0.1638, 0.0038, 0.9193], ["Ga", 0.0133, 0.3745, 0.8052], ["O", 0.4385, 0.9444, 0.7209], ["O", 0.726, 0.6652, 0.5002], ["O", 0.2206, 0.8869, 0.6983], ["Ga", 0.9498, 0.2121, 0.7177], ["O", 0.675, 0.1146, 0.9768], ["Ga", 0.4455, 0.6621, 0.9035], ["O", 0.6309, 0.274, 0.6641], ["O", 0.253, 0.0391, 0.7658], ["O", 0.7048, 0.8858, 0.5179], ["Ga", 0.1833, 0.596, 0.8902], ["Ga", 0.4831, 0.4796, 0.8364], ["O", 0.6149, 0.0265, 0.6541], ["Ga", 0.9299, 0.8461, 0.7933], ["Ga", 0.2952, 0.0072, 0.7175], ["Ga", 0.7559, 0.1283, 0.8516], ["O", 0.8202, 0.99, 0.6223], ["O", 0.7412, 0.222, 0.5989], ["O", 0.3248, 0.3461, 0.9741], ["Ta", 0.5944, 0.1475, 0.9342], ["O", 0.4887, 0.8067, 0.881], ["O", 0.5274, 0.7212, 0.9455], ["O", 0.2444, 0.523, 0.6154], ["O", 0.1118, 0.2675, 0.5629], ["O", 0.7343, 0.4725, 0.6765], ["O", 0.2948, 0.9939, 0.8916], ["Ga", 0.2444, 0.2423, 0.539], ["O", 0.9219, 0.247, 0.4892], ["O", 0.8867, 0.6718, 0.9508], ["Ga", 0.7705, 0.3698, 0.5768], ["O", 0.9061, 0.1532, 0.8559], ["O", 0.8458, 0.4682, 0.6089], ["O", 0.3405, 0.3578, 0.5564], ["O", 0.2021, 0.7329, 0.6492], ["Ga", 0.2523, 0.2929, 0.8499], ["O", 0.6489, 0.8172, 0.598], ["O", 0.7312, 0.4007, 0.5236], ["Ga", 0.8724, 0.9192, 0.5206], ["Ga", 0.1613, 0.5912, 0.5148], ["Ga", 0.5319, 0.6827, 0.692], ["Ta", 0.0107, 0.3439, 0.5172], ["Ga", 0.7751, 0.8751, 0.8489], ["Ga", 0.1617, 0.8811, 0.6436], ["Ga", 0.6289, 0.4966, 0.7523], ["Ga", 0.1274, 0.8726, 0.5364], ["O", 0.3557, 0.8877, 0.9697], ["Ta", 0.7264, 0.8803, 0.6477], ["O", 0.858, 0.3955, 0.8189], ["O", 0.8265, 0.5728, 0.8754], ["O", 0.9694, 0.1353, 0.6148], ["O", 0.8728, 0.7983, 0.5598], ["Ga", 0.5962, 0.8453, 0.9171], ["O", 0.0866, 0.4955, 0.5482], ["Ga", 0.3206, 0.6493, 0.6316]]}, "structure_after_r2scan": {"lattice_angstrom": [[12.219, 0.0, 0.0], [0.0, 12.219, 0.0], [0.0, 0.0, 33.964]], "sites_fractional": [["In", 0.997, 0.9664, 0.4512], ["In", 0.2566, 0.2644, 0.4482], ["In", 0.0121, 0.5074, 0.4356], ["In", 0.2292, 0.7372, 0.4561], ["In", 0.5317, 0.0301, 0.447], ["In", 0.7711, 0.2249, 0.4628], ["In", 0.4909, 0.4708, 0.4429], ["In", 0.7501, 0.7566, 0.4538], ["As", 0.1278, 0.3648, 0.3974], ["As", 0.3807, 0.1303, 0.405], ["As", 0.1297, 0.8641, 0.4039], ["As", 0.376, 0.6275, 0.4089], ["As", 0.6466, 0.3577, 0.4101], ["As", 0.8819, 0.113, 0.4078], ["As", 0.6231, 0.8718, 0.4065], ["As", 0.8663, 0.6314, 0.4037], ["In", 0.9929, 0.2408, 0.3588], ["In", 0.2525, 0.0001, 0.3611], ["In", 0.997, 0.7492, 0.3589], ["In", 0.2544, 0.5045, 0.3602], ["In", 0.5067, 0.2533, 0.3601], ["In", 0.7513, 0.9976, 0.3611], ["In", 0.4964, 0.7476, 0.3607], ["In", 0.7488, 0.4971, 0.3606], ["As", 0.125, 0.125, 0.3148], ["As", 0.375, 0.375, 0.3148], ["As", 0.125, 0.625, 0.3148], ["As", 0.375, 0.875, 0.3148], ["As", 0.625, 0.125, 0.3148], ["As", 0.875, 0.375, 0.3148], ["As", 0.625, 0.625, 0.3148], ["As", 0.875, 0.875, 0.3148], ["In", 0.0, 0.0, 0.2698], ["In", 0.25, 0.25, 0.2698], ["In", 0.0, 0.5, 0.2698], ["In", 0.25, 0.75, 0.2698], ["In", 0.5, 0.0, 0.2698], ["In", 0.75, 0.25, 0.2698], ["In", 0.5, 0.5, 0.2698], ["In", 0.75, 0.75, 0.2698], ["As", 0.125, 0.375, 0.2248], ["As", 0.375, 0.125, 0.2248], ["As", 0.125, 0.875, 0.2248], ["As", 0.375, 0.625, 0.2248], ["As", 0.625, 0.375, 0.2248], ["As", 0.875, 0.125, 0.2248], ["As", 0.625, 0.875, 0.2248], ["As", 0.875, 0.625, 0.2248], ["In", 0.0, 0.25, 0.1799], ["In", 0.25, 0.0, 0.1799], ["In", 0.0, 0.75, 0.1799], ["In", 0.25, 0.5, 0.1799], ["In", 0.5, 0.25, 0.1799], ["In", 0.75, 0.0, 0.1799], ["In", 0.5, 0.75, 0.1799], ["In", 0.75, 0.5, 0.1799], ["As", 0.125, 0.125, 0.1349], ["As", 0.375, 0.375, 0.1349], ["As", 0.125, 0.625, 0.1349], ["As", 0.375, 0.875, 0.1349], ["As", 0.625, 0.125, 0.1349], ["As", 0.875, 0.375, 0.1349], ["As", 0.625, 0.625, 0.1349], ["As", 0.875, 0.875, 0.1349], ["In", 0.9964, 0.0073, 0.0896], ["In", 0.2387, 0.2608, 0.0896], ["In", 0.9933, 0.5078, 0.0886], ["In", 0.2507, 0.7456, 0.0884], ["In", 0.4982, 0.0039, 0.0928], ["In", 0.7478, 0.2486, 0.0876], ["In", 0.4986, 0.5035, 0.0881], ["In", 0.7498, 0.7485, 0.0906], ["As", 0.1146, 0.3843, 0.0408], ["As", 0.3756, 0.1344, 0.0496], ["As", 0.113, 0.8687, 0.047], ["As", 0.3692, 0.6198, 0.039], ["As", 0.6187, 0.3759, 0.0412], ["As", 0.8767, 0.1293, 0.0408], ["As", 0.6215, 0.8801, 0.0494], ["As", 0.8798, 0.6425, 0.0427], ["In", 0.9646, 0.2864, 0.9934], ["In", 0.255, 0.9925, 0.0132], ["In", 0.0077, 0.7657, 0.9863], ["In", 0.2208, 0.5135, 0.9896], ["In", 0.4608, 0.2741, 0.9985], ["In", 0.7618, 0.9778, 0.0002], ["In", 0.4934, 0.7682, 0.0023], ["In", 0.7632, 0.4999, 0.0018], ["O", 0.1195, 0.8651, 0.9415], ["O", 0.0334, 0.3866, 0.6325], ["Ga", 0.5992, 0.4336, 0.9192], ["O", 0.489, 0.9915, 0.5075], ["O", 0.4946, 0.4307, 0.7859], ["O", 0.7235, 0.7957, 0.8935], ["O", 0.8155, 0.7434, 0.6418], ["Ga", 0.6566, 0.5284, 0.523], ["O", 0.2455, 0.258, 0.6363], ["Ga", 0.9344, 0.009, 0.6516], ["O", 0.9554, 0.44, 0.4869], ["O", 0.8774, 0.197, 0.9433], ["O", 0.425, 0.4099, 0.6428], ["O", 0.1775, 0.4173, 0.6971], ["Ta", 0.5774, 0.4247, 0.6524], ["Ga", 0.3882, 0.9957, 0.9302], ["Ta", 0.3054, 0.0903, 0.6255], ["Ta", 0.8965, 0.5237, 0.9198], ["O", 0.5953, 0.0602, 0.5749], ["O", 0.1688, 0.6321, 0.7394], ["O", 0.2263, 0.4896, 0.927], ["Ga", 0.0849, 0.501, 0.6019], ["O", 0.2598, 0.9136, 0.5502], ["O", 0.7757, 0.1654, 0.7367], ["O", 0.2045, 0.0833, 0.9637], ["O", 0.0918, 0.2062, 0.7084], ["O", 0.1469, 0.5789, 0.461], ["O", 0.08, 0.2672, 0.9443], ["Ga", 0.2328, 0.7254, 0.7042], ["O", 0.0777, 0.8278, 0.5892], ["O", 0.1727, 0.0113, 0.6291], ["O", 0.8895, 0.9729, 0.776], ["Ga", 0.7923, 0.0043, 0.737], ["Ga", 0.5833, 0.1175, 0.7856], ["O", 0.6434, 0.6165, 0.568], ["Ga", 0.4873, 0.9306, 0.6725], ["O", 0.5668, 0.5888, 0.6505], ["Ga", 0.0215, 0.2586, 0.6066], ["Ga", 0.7082, 0.7491, 0.5504], ["O", 0.6556, 0.1074, 0.4815], ["O", 0.5681, 0.8038, 0.6735], ["O", 0.6409, 0.9985, 0.7566], ["O", 0.2967, 0.1606, 0.8298], ["Ta", 0.8728, 0.4349, 0.663], ["Ta", 0.9682, 0.2306, 0.904], ["O", 0.6903, 0.1998, 0.8111], ["O", 0.0481, 0.0795, 0.8977], ["O", 0.7633, 0.8917, 0.7008], ["Ta", 0.5994, 0.1377, 0.6215], ["O", 0.8102, 0.0444, 0.539], ["O", 0.6874, 0.9878, 0.8441], ["Ga", 0.552, 0.6772, 0.6051], ["O", 0.9611, 0.5266, 0.6945], ["O", 0.7718, 0.7809, 0.8024], ["Ga", 0.796, 0.2788, 0.7825], ["O", 0.0927, 0.307, 0.8444], ["O", 0.2867, 0.6941, 0.9087], ["Ga", 0.1047, 0.6263, 0.7945], ["Ga", 0.6601, 0.7011, 0.782], ["Ga", 0.2265, 0.2292, 0.9516], ["O", 0.6065, 0.6335, 0.7354], ["O", 0.6782, 0.174, 0.8946], ["O", 0.033, 0.5775, 0.9072], ["O", 0.1409, 0.7335, 0.511], ["O", 0.3304, 0.8614, 0.8156], ["O", 0.9178, 0.8895, 0.8487], ["O", 0.6181, 0.3993, 0.6015], ["Ga", 0.2391, 0.778, 0.9501], ["O", 0.5519, 0.3005, 0.9427], ["Ta", 0.9454, 0.7596, 0.6103], ["O", 0.151, 0.3045, 0.4965], ["O", 0.9206, 0.3755, 0.8972], ["O", 0.3857, 0.9619, 0.6361], ["O", 0.28, 0.262, 0.9033], ["O", 0.5189, 0.5003, 0.5034], ["O", 0.7181, 0.4948, 0.942], ["O", 0.9954, 0.8675, 0.6527], ["Ga", 0.6476, 0.0169, 0.5271], ["O", 0.4441, 0.617, 0.8478], ["O", 0.2964, 0.1154, 0.686], ["Ga", 0.3778, 0.4501, 0.5186], ["O", 0.1265, 0.9915, 0.8305], ["Ta", 0.2749, 0.0113, 0.8185], ["O", 0.6806, 0.5583, 0.7987], ["O", 0.2764, 0.1341, 0.4957], ["O", 0.0069, 0.7285, 0.7833], ["O", 0.2994, 0.5707, 0.525], ["O", 0.4551, 0.1733, 0.6242], ["Ga", 0.3139, 0.3782, 0.6103], ["Ga", 0.8483, 0.1378, 0.5771], ["O", 0.9086, 0.4415, 0.9734], ["Ta", 0.22, 0.2706, 0.6956], ["O", 0.9076, 0.2831, 0.5658], ["O", 0.5373, 0.9879, 0.9181], ["O", 0.5283, 0.423, 0.712], ["O", 0.0561, 0.4825, 0.7773], ["O", 0.6735, 0.8549, 0.9639], ["Ga", 0.3426, 0.4008, 0.9141], ["Ga", 0.7974, 0.7906, 0.9418], ["O", 0.3009, 0.9041, 0.4719], ["O", 0.4267, 0.1317, 0.9528], ["Ga", 0.5116, 0.9234, 0.7687], ["O", 0.3718, 0.3723, 0.4709], ["O", 0.8701, 0.8663, 0.4704], ["O", 0.3494, 0.3994, 0.8561], ["Ta", 0.3335, 0.9944, 0.5129], ["O", 0.0209, 0.9484, 0.5153], ["O", 0.4637, 0.0341, 0.8014], ["O", 0.5416, 0.2134, 0.7455], ["O", 0.408, 0.6889, 0.5999], ["O", 0.1839, 0.6058, 0.8377], ["O", 0.3683, 0.6637, 0.6878], ["Ga", 0.745, 0.4819, 0.8398], ["O", 0.1604, 0.6774, 0.9803], ["O", 0.3123, 0.2872, 0.7395], ["O", 0.8878, 0.8847, 0.9702], ["O", 0.3052, 0.1166, 0.5702], ["O", 0.9449, 0.2618, 0.7692], ["Ga", 0.4485, 0.3337, 0.7468], ["O", 0.9184, 0.0559, 0.7009], ["O", 0.6101, 0.4349, 0.8635], ["Ga", 0.0854, 0.5088, 0.7233], ["Ga", 0.4326, 0.7656, 0.8318], ["Ga", 0.9917, 0.0211, 0.8499], ["O", 0.8832, 0.2915, 0.6802], ["O", 0.5347, 0.7859, 0.7905], ["Ga", 0.6662, 0.2546, 0.7159], ["O", 0.0001, 0.6222, 0.6127], ["O", 0.46, 0.501, 0.9204], ["O", 0.7157, 0.3683, 0.7488], ["Ga", 0.1543, 0.9979, 0.9201], ["Ga", 0.0019, 0.3638, 0.806], ["O", 0.4275, 0.9311, 0.7221], ["O", 0.7205, 0.6577, 0.5019], ["O", 0.2099, 0.8751, 0.6981], ["Ga", 0.94, 0.1976, 0.7185], ["O", 0.6622, 0.1079, 0.9784], ["Ga", 0.4367, 0.6551, 0.9042], ["O", 0.6229, 0.261, 0.6648], ["O", 0.2443, 0.0295, 0.766], ["O", 0.6997, 0.8746, 0.5193], ["Ga", 0.1753, 0.5918, 0.8901], ["Ga", 0.4726, 0.4702, 0.8373], ["O", 0.6092, 0.0134, 0.6562], ["Ga", 0.9208, 0.8381, 0.7935], ["Ga", 0.2851, 0.9938, 0.7178], ["Ga", 0.7471, 0.1187, 0.8522], ["O", 0.8062, 0.9687, 0.6241], ["O", 0.7304, 0.2139, 0.5976], ["O", 0.3171, 0.3409, 0.9734], ["Ta", 0.5844, 0.1405, 0.935], ["O", 0.4812, 0.798, 0.8808], ["O", 0.5192, 0.7149, 0.9459], ["O", 0.2339, 0.5099, 0.6157], ["O", 0.1085, 0.2518, 0.5637], ["O", 0.7255, 0.4592, 0.6765], ["O", 0.2847, 0.9876, 0.8921], ["Ga", 0.2414, 0.2292, 0.5394], ["O", 0.9231, 0.2225, 0.4916], ["O", 0.8763, 0.6663, 0.9505], ["Ga", 0.7564, 0.3638, 0.5782], ["O", 0.8969, 0.1457, 0.8561], ["O", 0.8405, 0.4532, 0.6095], ["O", 0.3344, 0.3458, 0.5572], ["O", 0.1908, 0.7194, 0.6499], ["Ga", 0.2424, 0.2837, 0.8506], ["O", 0.6394, 0.8046, 0.5999], ["O", 0.7307, 0.4, 0.5269], ["Ga", 0.8674, 0.9089, 0.5231], ["Ga", 0.1546, 0.578, 0.5159], ["Ga", 0.5193, 0.6693, 0.6934], ["Ta", 0.0065, 0.3273, 0.5177], ["Ga", 0.7654, 0.8659, 0.8485], ["Ga", 0.1494, 0.8687, 0.6432], ["Ga", 0.6171, 0.4841, 0.7539], ["Ga", 0.1241, 0.8579, 0.5394], ["O", 0.348, 0.8827, 0.97], ["Ta", 0.7182, 0.8626, 0.65], ["O", 0.8472, 0.384, 0.8192], ["O", 0.8187, 0.5641, 0.8747], ["O", 0.9597, 0.1219, 0.6151], ["O", 0.8647, 0.7878, 0.5616], ["Ga", 0.5871, 0.8391, 0.9171], ["O", 0.0759, 0.4822, 0.5484], ["Ga", 0.31, 0.6357, 0.6328]]}, "definitions": "The barrier for holes is the channel's valence edge less the insulator's, and that for electrons is the insulator's conduction edge less the channel's. By our own rule, the glass's valence edge passes over one filled level for every 20 anions, which in oxides usually puts it 0.2 to 0.7 eV under the highest, and with nitrogen can put it further. Its conduction edge passes over up to as many empty levels that are spread over fewer than ten atoms.", "run_times": ["r²SCAN and HSE06 on the channel's crystal in our DFT code (8 atoms): 52 s on 16 vCPUs (AMD EPYC).", "melt, quench and vibrations of the glass with PET-MAD, 6 runs (119 atoms): 1,304 to 4,100 s each on 4 vCPUs (AMD EPYC, Intel Xeon).", "r²SCAN relaxation of the glass in our DFT code, 6 runs (119 atoms): 457 to 924 s each on 16 vCPUs (AMD EPYC, Intel Xeon).", "levels of the glass in our DFT code, once with HSE06 and twice with dielectric-dependent PBE0, 6 runs (119 atoms): 410 to 1,255 s each on 16 vCPUs (AMD EPYC, Intel Xeon).", "melt and quench of the insulator on the channel with PET-MAD, 10 runs (273 atoms): 651 to 1,798 s each on 16 vCPUs (AMD EPYC, Intel Xeon).", "r²SCAN relaxation of the stack in our DFT code, 10 runs (273 atoms): 315 to 764 s each on 16 vCPUs (AMD EPYC, Intel Xeon)."]}